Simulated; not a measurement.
{"formula": "Hf2MoB2", "space_group": "Immm", "property": "relaxed structure and formation energy", "method": {"name": "r²SCAN", "program": "dft", "known_error": "On alloys and other crystals with few anions or none in our tests, it missed measured formation enthalpies by 0.05 eV per atom and volumes by 1.5% on average. Its competing phases and elements may have used any of our builds. Put on one zero, their energies agreed within 0.13 meV per atom in nine of ten, but about one magnetic run in fifty ended in another state."}, "notes": ["A learned potential took the relaxation's first steps, and DFT finished it. No distortion of lower symmetry was looked for, except any that an order of spins or orbitals brings, so the crystal may be unstable against one.", "The values with spin–orbit coupling rest on a further run, with no atom moved. All the others leave it out.", "The hull is built from a list of measured and predicted phases of these elements, in the same method. Most of those were relaxed by a learned potential and then loosely by DFT, which in a few left the potential's cell as it was.", "In our tests the cohesive energies of 22 transition metals missed by 0.4 eV per atom on average, and a compound carries its elements' errors in proportion.", "The states at the Fermi level are averaged over about 0.1 eV.", "The formation energy is relative to hcp Hf, bcc Mo and α-rhombohedral B."], "caution": "Some of these results are doubtful; see the notes after them.", "values": {"formation_energy_eV_per_atom": -0.621, "energy_above_hull_meV_per_atom": 72, "cohesive_energy_eV_per_atom": 6.77, "band_gap_eV": 0.0, "states_at_fermi_level_per_eV_per_atom": 0.4, "unenhanced_sommerfeld_coefficient_mJ_per_K2_per_mol_of_atoms": 0.95, "density_g_per_cm3": 11.79, "volume_Å3_per_atom": 13.36, "magnetic_order": "none", "formation_energy_with_spin_orbit_eV_per_atom": -0.623, "band_gap_with_spin_orbit_eV": 0.0, "states_at_fermi_level_with_spin_orbit_per_eV_per_atom": 0.41, "dimensions_of_bonding": 3, "is_polar": false, "nearest_neighbours_Å": {"B–B": 1.82, "Mo–B": 2.37, "Hf–B": 2.53}, "neighbours": {"Hf": "6 B (4 at 2.53 and 2 at 2.77 Å), 4 Mo (2 at 2.77 and 2 at 3.07 Å) and 7 Hf (4 at 3.13, 1 at 3.32 and 2 at 3.35 Å)", "Mo": "4 B at 2.37 Å, 8 Hf (4 at 2.77 and 4 at 3.07 Å) and 2 Mo at 3.35 Å", "B": "1 B at 1.82 Å, 2 Mo at 2.37 Å and 6 Hf (4 at 2.53 and 2 at 2.77 Å)"}, "lowest_mixture_of_other_formulas": [{"formula": "HfB2", "space_group": "P6/mmm", "share_of_atoms": 0.577, "formation_energy_eV_per_atom": -1.07, "structure_is_from": "the Materials Project"}, {"formula": "Hf9Mo4B", "space_group": "P6_3/mmc", "share_of_atoms": 0.215, "formation_energy_eV_per_atom": -0.192, "structure_is_from": "the Materials Project"}, {"formula": "HfMo2", "space_group": "Fd-3m", "share_of_atoms": 0.208, "formation_energy_eV_per_atom": -0.166, "structure_is_from": "the Materials Project"}], "energy_above_that_mixture_meV_per_atom": 72}, "structure": {"cell": {"a": 3.345, "b": 5.169, "c": 7.727}, "sites": [["Hf", "4i", 0, 0, 0.2851], ["Mo", "2b", 0, 0.5, 0.5], ["B", "4g", 0, 0.3244, 0]], "relaxed_in": "r²SCAN", "before_relaxation": {"source": "a calculated one from the Alexandria database", "space_group": "Immm", "cell": {"a": 3.354, "b": 5.186, "c": 7.748}, "sites": [["Hf", "4i", 0, 0, 0.2859], ["Mo", "2b", 0, 0.5, 0.5], ["B", "4g", 0, 0.3251, 0]]}}, "notes_on_the_results": {"notes": ["Another structure of this formula, one built by analogy with a form of Hf₂MoSi₂, in space group P4/mbm, lies 44 meV per atom below the crystal. That structure has a formation energy of −0.665 eV per atom and 13.3 Å³ per atom, and is listed with 10 atoms in its primitive cell. On its own mesh of k-points, that structure's gap is zero in r²SCAN.", "No lower state came from starting with parallel or opposed spins."]}, "run_times": {"relaxation_and_ground_state": ["The learned potential PET-MAD, first guess at the structure, which DFT may not use (5 atoms): 9 s on 4 vCPUs (AMD EPYC).", "r²SCAN single point, 8 runs: from 7 s (5 atoms, 540 k-points, light settings) to 29 s (10 atoms, 270 k-points, spin-polarised, light settings) on 4 vCPUs (Intel Xeon), summing to 2.3 min.", "r²SCAN single point, 3 runs (10 atoms, 288 k-points, spin-polarised, light settings): 9 to 16 s each on 16 vCPUs (Intel Xeon), summing to 39 s.", "r²SCAN relaxation (5 atoms, 576 k-points, 6 steps): 22 s on 4 vCPUs (Intel Xeon).", "r²SCAN single point with band energies (5 atoms, 675 k-points, bands at 514 k-points): 19 s on 4 vCPUs (Intel Xeon).", "r²SCAN single point with density of states (5 atoms, 360 k-points, 2,880-point k-mesh for the density of states): 25 s on 4 vCPUs (Intel Xeon).", "r²SCAN+SOC single point with density of states (5 atoms, 360 k-points, 2,880-point k-mesh for the density of states): 19 s on 16 vCPUs (Intel Xeon).", "Together these used 30 vCPU-minutes."]}}